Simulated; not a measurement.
{"formula": "Cd2Nb2O7", "space_group": "Ima2", "property": "refractive index and optical absorption", "method": {"name": "r²SCAN by independent particles, moved to HSE06's gap, without excitons, local fields, phonons or spin–orbit coupling", "program": "dft", "known_error": "In our tests on 54 crystals with direct gaps over 1.2 eV, it missed the refractive index measured below the gap by 3% on average, while Abbe numbers were about a quarter too high, and absorption near the edge was often only half the measured."}, "notes": ["The onsets share the error of HSE06's gap. In our tests on 25 oxides of early transition metals to which it gave 2 to 4 eV, HSE06 missed the measured gap, mostly an edge of absorption, by 0.4 eV on average, and was usually too wide.", "The remaining notes are on the crystal's structure and ground state.", "The gap in r²SCAN is typically 20 to 30% too narrow, by our tests."], "structure": {"cell": {"a": 7.332, "b": 10.405, "c": 7.381}, "sites": [["Cd", "4a", 0, 0, 0], ["Cd", "4b", 0.25, 0.2437, 0.2443], ["Nb", "4a", 0, 0, 0.4999], ["Nb", "4b", 0.25, 0.7437, 0.7538], ["O", "4b", 0.25, 0.0668, 0.4789], ["O", "4b", 0.25, 0.1256, 0.9878], ["O", "4b", 0.25, 0.6802, 0.4856], ["O", "8c", 0.0542, 0.6244, 0.7892], ["O", "8c", 0.0589, 0.6268, 0.1746]], "relaxed_in": "r²SCAN", "starting_structure": "a calculated one from the Materials Project"}, "values": {"refractive_index_at_long_wavelengths": 2.25, "electronic_permittivity": 5.06, "refractive_index_at_589_nm": 2.33, "refractive_index_at_589_nm_by_polarisation": {"along a": 2.35, "along b": 2.34, "along c": 2.31}, "birefringence_at_long_wavelengths": 0.038, "birefringence_at_589_nm": 0.045, "abbe_number": 20, "onset_of_direct_absorption_at_1_per_μm_eV": 4.21, "onset_above_band_gap_eV": 0.66, "onset_of_direct_absorption_at_10_per_μm_eV": 4.59, "direct_absorption_at_589_nm_per_μm": 0, "efficiency_of_an_ideal_solar_cell_0.5_μm_thick_by_direct_absorption_percent": 0.0}, "ground_state": {"method": "r²SCAN", "program": "dft", "energy_above_hull_meV_per_atom": 11, "magnetic_order": "none"}, "notes_on_the_results": {"notes": ["Every transition is moved up by 1.00 eV, which makes the least direct gap 4.00 eV, as in HSE06. The band gap in HSE06 is 3.56 eV, and without phonons nothing is absorbed between the two.", "The transition across r²SCAN's least direct gap, at Γ, is weak: its Kane energy 2|p|²/m is 0.06 eV, as a mean over polarisations (0.00 along a, 0.17 along b and 0.00 along c). That is summed over the 3 transitions within about 0.03 eV of the lowest. The first transition at that point whose mean Kane energy is 1 eV or more lies 0.23 eV higher.", "The polarisations' onsets lie close together: their spread, from where one reaches 1 per μm to where all do, is 0.05 eV.", "Up to 11 eV, the mean ε₂, smoothed by 0.1 eV, has peaks of 9.8 at 5.4 eV, 9.2 at 6.1 eV and 4.4 at 10.0 eV."]}, "run_times": {"this_property": ["HSE06 single point with band energies (22 atoms, 45 k-points, bands at 6 k-points): 56 s on 16 vCPUs (AMD EPYC).", "r²SCAN single point with independent-particle optics (22 atoms, 4×4×4 k-mesh, 191 bands, k·p interpolation between the k-points): 1.9 min on 4 vCPUs (AMD EPYC).", "r²SCAN single point with independent-particle optics (22 atoms, 4×4×4 k-mesh, 1 k-point for the optics, 54 empty bands): 45 s on 4 vCPUs (AMD EPYC).", "Together these used 26 vCPU-minutes."]}}